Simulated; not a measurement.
{"formula": "CsDy(SeO4)2", "space_group": "P-3", "property": "effective masses", "method": {"name": "r²SCAN without spin–orbit coupling or phonons, as the bare bands' conductivity masses, averaged over each edge's carriers at 300 K", "program": "Our DFT code and BoltzTraP2 26.3.1"}, "notes": ["A carrier's mass is the harmonic mean over directions.", "The distance to the next band is the least at one k-point, among the states within 0.1 eV of the edge.", "Real 4f levels, which are left out, can lie within the gap, and then take the place of a band edge.", "Coordinates of k are in the reciprocal axes of the conventional cell.", "The remaining notes are on the crystal's structure and ground state.", "Dy is calculated as trivalent, with its 4f electrons held in the core, so their moment and levels are left out. Its PAW file is pslibrary's, regenerated with an added f projector that was set by agreement with VASP.", "The gap in r²SCAN is usually too narrow, but the 4f levels that are left out, above all Pr's and Tb's, can really lie inside a wide gap, and make the real one narrower still."], "caution": "Some of these results are doubtful; see the notes after them.", "values": {"electron_mass_mₑ": 0.63, "electron_masses_by_direction_mₑ": {"in the ab plane": 0.59, "along c": 0.71}, "electron_density_of_states_mass_mₑ": 0.61, "effective_density_of_conduction_states_at_300_K_per_cm3": 1.2e+19, "conduction_bottom_at": "Γ", "distance_to_the_next_conduction_band_eV": 1.13, "hole_mass_mₑ": 9.6, "hole_masses_by_direction_mₑ": {"in the ab plane": 7.9, "along c": 17}, "hole_density_of_states_mass_mₑ": 16, "effective_density_of_valence_states_at_300_K_per_cm3": 1.6e+21, "valence_top_at": "near k = (0.12, −0.06, 0.21)", "distance_to_the_next_valence_band_eV": 0.0}, "structure": {"cell": {"a": 5.455, "c": 8.937}, "sites": [["Cs", "1a", 0, 0, 0], ["Dy", "1b", 0, 0, 0.5], ["Se", "2d", "1/3", "2/3", 0.2829], ["O", "2d", "1/3", "2/3", 0.1021], ["O", "6g", 0.0827, 0.3591, 0.3475]], "relaxed_in": "r²SCAN", "starting_structure": "a calculated one from the Alexandria database"}, "ground_state": {"method": "r²SCAN", "program": "our DFT code", "energy_above_hull_meV_per_atom": 0, "magnetic_order_without_4f_moments": "none"}, "notes_on_the_results": {"notes": ["The valence band comes within 0.02 eV of its top at Γ too."], "on_the_method": {"known_error": "We have no test on bands as narrow as its holes', whose masses depend strongly on the functional, and whose real carriers often hop as small polarons."}}, "run_times": {"this_property": ["Our DFT code, r²SCAN single point with band energies, 2 runs (12 atoms, 48 k-points): 11 s (bands at 1 k-point) and 18 s (bands at 52 k-points) on 4 vCPUs (Intel Xeon).", "Our DFT code, r²SCAN single point with band energies, 4 runs (12 atoms, 48 k-points): from 14 s (bands at 133 k-points) to 23 s (bands at 287 k-points) on 16 vCPUs (Intel Xeon), summing to 80 s.", "BoltzTraP2, band interpolation and Boltzmann transport (12 atoms, 7 bands, 444 irreducible k-points): 5 s on 4 vCPUs (AMD EPYC).", "Together these used 24 vCPU-minutes."]}}